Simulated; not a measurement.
{"formula": "CuCrO2", "space_group": "P6_3/mmc", "property": "infrared spectrum", "method": {"name": "r²SCAN+U (U = 1 eV on Cr), from the harmonic vibrations at Γ and the Born charges, with those charges from Berry phases, and with the electronic permittivity in HSE06", "program": "dft", "known_error": "In our tests of r²SCAN on 200 measured infrared and Raman lines of 41 crystals, half of the frequencies were within 1.6% and nine in ten within 7%, soft ones worst, but no intensity was compared with a measurement; none of those tests was on a magnet."}, "notes": ["By symmetry, the optical modes are A1g + E1g + 2E2g, seen in Raman spectra alone; 2A2u + 2E1u, seen in infrared spectra alone; and 2B1g + 2B2u + 2E2u, seen in neither.", "Only a few kinds of bond are examined in naming a mode's motion, so it may also stretch others.", "The magnetic order has less symmetry than the atoms, and the modes are averaged over its domains, so any splitting that it causes is left out.", "The lines are at their harmonic, transverse frequencies. Stability away from Γ wasn't calculated. Intensities are areas, averaged over directions and for a mole of the formula as it's written. A relative one has the largest as 100, and is null where symmetry forbids the line. Brackets give the direction of the field that is absorbed. Only the main shares of the kinetic energy are given.", "The remaining notes are on the crystal's structure and ground state.", "In our tests on oxides, the gap in r²SCAN with a U missed measured ones by 0.5 eV on average, and was about as often too wide as too narrow.", "r²SCAN+U can choose the wrong magnetic order, or give one to a crystal that really has none."], "caution": "Some of these results are doubtful; see the notes after them.", "structure": {"cell": {"a": 2.972, "c": 11.398}, "sites": [["Cu", "2c", "1/3", "2/3", 0.25], ["Cr", "2a", 0, 0, 0], ["O", "4f", "1/3", "2/3", 0.0888]], "relaxed_in": "r²SCAN+U (U = 1 eV on Cr)", "starting_structure": "a measured one from the Crystallography Open Database"}, "values": {"infrared_active_lines": 4, "strongest_line_cm-1": 506, "its_intensity_km_per_mol": 1603, "total_intensity_km_per_mol": 2096, "highest_polar_longitudinal_frequency_cm-1": 772, "lines": [{"frequency_cm-1": 58, "symmetry": "E2u", "relative_intensity": null, "raman_active": false, "kinetic_energy": "Cr 64%, O 36%"}, {"frequency_cm-1": 110, "symmetry": "E2g", "relative_intensity": null, "raman_active": true, "kinetic_energy": "Cu 99%"}, {"frequency_cm-1": 145, "symmetry": "E1u (⊥ c)", "relative_intensity": 0, "raman_active": false, "kinetic_energy": "Cu 56%, Cr 33%"}, {"frequency_cm-1": 250, "symmetry": "B1g", "relative_intensity": null, "raman_active": false, "kinetic_energy": "Cu 88%"}, {"frequency_cm-1": 263, "symmetry": "B2u", "relative_intensity": null, "raman_active": false, "kinetic_energy": "Cr 82%, O 18%"}, {"frequency_cm-1": 380, "symmetry": "A2u (∥ c)", "relative_intensity": 0, "raman_active": false, "kinetic_energy": "Cr 53%, Cu 47%"}, {"frequency_cm-1": 457, "symmetry": "E1g", "relative_intensity": null, "raman_active": true, "kinetic_energy": "O 100%"}, {"frequency_cm-1": 474, "symmetry": "E2g", "relative_intensity": null, "raman_active": true, "kinetic_energy": "O 99%"}, {"frequency_cm-1": 491, "symmetry": "E2u", "relative_intensity": null, "raman_active": false, "kinetic_energy": "O 64%, Cr 36%"}, {"frequency_cm-1": 506, "symmetry": "E1u (⊥ c)", "relative_intensity": 100, "raman_active": false, "kinetic_energy": "O 68%, Cr 32%"}, {"frequency_cm-1": 690, "symmetry": "A2u (∥ c)", "relative_intensity": 31, "raman_active": false, "kinetic_energy": "O 78%", "motion": "stretches Cu–O"}, {"frequency_cm-1": 703, "symmetry": "A1g", "relative_intensity": null, "raman_active": true, "kinetic_energy": "O 100%", "motion": "stretches Cu–O"}, {"frequency_cm-1": 725, "symmetry": "B2u", "relative_intensity": null, "raman_active": false, "kinetic_energy": "O 82%, Cr 18%", "motion": "stretches Cu–O"}, {"frequency_cm-1": 745, "symmetry": "B1g", "relative_intensity": null, "raman_active": false, "kinetic_energy": "O 88%", "motion": "stretches Cu–O"}]}, "ground_state": {"method": "r²SCAN+U", "program": "dft", "energy_above_hull_meV_per_atom": 0, "magnetic_order": "antiferromagnetic"}, "notes_on_the_results": {"notes": ["The field's k-mesh was a little too coarse. So HSE06's response is corrected by half of the change that PBEsol+U shows from that mesh to a converged one, since HSE06's electronic permittivity changed by about that share in our tests. Uncorrected, the mean electronic permittivity is 5.57. In our tests HSE06's electronic permittivity was 5% below the measured one in MnO, and 7 to 25% below PBEsol+U's in four oxides.", "The Born charges, as means over directions and each element's atoms, are 0.88 for Cu, 3.12 for Cr and −2.00 for O. A line's dipole needn't follow from the mean Born charges, since their principal values run from 0.58 to 1.47 for Cu and from 2.07 to 3.65 for Cr.", "The remaining notes are on the crystal's structure and ground state.", "In its magnetic order, a distortion strains the crystal by up to 0.3% and shifts atoms by up to 0.02 Å, which is averaged out in the structure that is given."]}, "run_times": {"this_property": ["r²SCAN+U finite-difference Γ-point phonons with their ground state (32 atoms, 48 k-points, spin-polarised): 28 min on 16 vCPUs (AMD EPYC).", "r²SCAN+U single point with Berry-phase polarisation, 14 runs (32 atoms, 90 k-points, spin-polarised): 2.8 to 8.2 min each on 16 vCPUs (AMD EPYC), summing to 82 min.", "HSE06 single point (32 atoms, 18 k-points, spin-polarised): 84 s on 16 vCPUs (AMD EPYC).", "HSE06 DFPT permittivity and Born charges with their ground state (32 atoms, 18 k-points, spin-polarised): 45 min on 32 vCPUs (AMD EPYC).", "PBEsol+U single point (32 atoms, 24 k-points, spin-polarised): 31 s on 4 vCPUs (AMD EPYC).", "PBEsol+U single point (32 atoms, 120 k-points, spin-polarised): 20 s on 16 vCPUs (AMD EPYC).", "PBEsol+U single point with band energies, 4 runs (32 atoms, 120 k-points, spin-polarised): from 22 s (bands at 10 k-points) to 36 s (bands at 73 k-points) on 16 vCPUs (AMD EPYC), summing to 2.1 min.", "PBEsol+U DFPT permittivity and Born charges with their ground state, 2 runs (32 atoms, spin-polarised): 5.6 min (18 k-points) and 10 min (48 k-points, 192-point k-mesh for the field's response in a reduced basis) on 16 vCPUs (AMD EPYC).", "Together these used 59 vCPU-hours."]}}